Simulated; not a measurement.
{"formula": "EuAl2S4", "space_group": "Cccm", "property": "electric field gradients and quadrupole couplings", "method": {"name": "r²SCAN", "program": "dft", "known_error": "In our tests on 74 crystals, none a known magnet or with a U, 83 quadrupole couplings lay typically 10% from the measured ones, but small ones can be far off, and in four salts with nearly degenerate d orbitals Fe's Mössbauer splittings were mostly 1.6 to 3 times too large."}, "notes": ["The gradients are for atoms at rest. Vzz is the tensor's principal value of largest size. A coupling is the size of eQVzz/h, for the isotope's tabulated quadrupole moment Q (Stone, IAEA, INDC(NDS)-0833, 2021). A site's number counts its element's sites in the structure's order.", "Spin–orbit coupling is left out, which can move the gradients at and beside Eu. In our tests it moved some heavy elements' by next to nothing, and Bi's in Bi₂Se₃ by over half.", "We haven't compared a gradient at Eu with measurement, so the known error doesn't cover it.", "The gradients are those of the magnetic state, whose order, uneven filling of the orbitals or slight distortion can give a site a gradient or an asymmetry that the structure's symmetry forbids. Where it makes a site's atoms differ, the largest is given. An NQR line leaves out the hyperfine field of that order, which would split it.", "The remaining notes are on the crystal's structure and ground state.", "r²SCAN can make the volume of a compound of divalent Eu 5% too small.", "r²SCAN puts europium's filled 4f states too high, so the real gap may be much wider than r²SCAN's.", "r²SCAN can choose the wrong magnetic order, or give one to a crystal that really has none."], "caution": "Some of these results are doubtful; see the notes after them.", "values": {"sites": {"Eu": {"Vzz_1e21_V_per_m2": 7.51, "asymmetry": 0.4, "isotope": "151Eu", "quadrupole_coupling_size_MHz": 164, "highest_NQR_line_MHz": 47.8}, "Al": {"Vzz_1e21_V_per_m2": -1.31, "asymmetry": 0.27, "Vzz_axis": "at 30° to its shortest bond (to S)", "isotope": "27Al", "quadrupole_coupling_size_MHz": 4.63, "highest_NQR_line_MHz": 1.37}, "S1": {"Vzz_1e21_V_per_m2": -4.41, "asymmetry": 0.77, "isotope": "33S", "quadrupole_coupling_size_MHz": 7.41, "highest_NQR_line_MHz": 4.05}, "S2": {"Vzz_1e21_V_per_m2": -4.43, "asymmetry": 0.85, "isotope": "33S", "quadrupole_coupling_size_MHz": 7.44, "highest_NQR_line_MHz": 4.14}}}, "structure": {"cell": {"a": 5.941, "b": 10.419, "c": 10.451}, "sites": [["Eu", "4a", 0, 0, 0.25], ["Al", "8l", 0.0011, 0.2611, 0], ["S", "8k", 0.25, 0.25, 0.1635], ["S", "8l", 0.2332, 0.9129, 0]], "relaxed_in": "r²SCAN", "starting_structure": "a calculated one from the Materials Project"}, "ground_state": {"method": "r²SCAN", "program": "dft", "energy_above_hull_meV_per_atom": 0, "magnetic_order": "ferromagnetic", "kind_of_order_is_decided_in_this_method": false}, "notes_on_the_results": {"notes": ["By Löwdin's projections, Al's p orbital along the axis of Vzz holds 0.53 electrons, and the two across it 0.53 each on average. These counts move charge from anions to cations, so they compare only between sites with like neighbours, and to about 0.03 electron. In our tests an imbalance of under 0.2 electron followed the gradient poorly.", "Where the asymmetry is near 1, Vzz's sign and axis say little.", "The remaining notes are on the crystal's structure and ground state.", "The magnetic order is undecided, since the lowest states are too close to rank with confidence.", "The gap depends on the order: in r²SCAN and on the same k-points, another state, with opposed spins and no net moment, has a gap that is 0.10 eV wider."]}, "run_times": {"this_property": ["r²SCAN single point with electric field gradients (14 atoms, 192 k-points, spin-polarised): 28 s on 16 vCPUs (AMD EPYC).", "r²SCAN single point (14 atoms, 192 k-points, spin-polarised): 31 s on 16 vCPUs (AMD EPYC).", "Together these used 16 vCPU-minutes."]}}